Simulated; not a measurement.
{"formula": "CsCu4Se3", "space_group": "P4/mmm", "property": "plasma frequency and Fermi velocity", "method": {"name": "r²SCAN", "program": "The DFT code and BoltzTraP2 26.3.1", "known_error": "In our tests on 28 metals, its plasma frequencies missed the measured ones by 13% in the median and were mostly too high, most of all in the magnets Fe and FeSn, at 1.7 and 2.6 times the measured."}, "notes": ["BoltzTraP2 interpolated the bands from 315 irreducible k-points. The sums over the Fermi surface are at 300 K, without spin–orbit coupling. The plasma frequency is Drude's, unscreened. All electrons are taken to have one mean free path λ, which isn't calculated. Correlations that make electrons heavier are left out."], "values": {"plasma_frequency_eV": 2.1, "rms_fermi_velocity_1e5_m_per_s": 2.8, "resistivity_times_mean_free_path_1e-16_ohm_m2": 33.4, "lowest_plasma_frequency_eV": 0.89, "highest_plasma_frequency_eV": 2.49, "resistivity_times_mean_free_path_along_best_axis_1e-16_ohm_m2": 24.3, "resistivity_times_mean_free_path_along_worst_axis_1e-16_ohm_m2": 131}, "structure": {"cell": {"a": 4.067, "c": 10.21}, "sites": [["Cs", "1a", 0, 0, 0], ["Cu", "4i", 0, 0.5, 0.3505], ["Se", "1b", 0, 0, 0.5], ["Se", "2h", 0.5, 0.5, 0.2229]], "relaxed_in": "r²SCAN", "starting_structure": "a calculated one from the Materials Project"}, "ground_state": {"method": "r²SCAN", "program": "dft", "energy_above_hull_meV_per_atom": 20, "magnetic_order": "none"}, "notes_on_the_results": {"notes": ["The plasma frequency is 2.49 eV in the ab plane and 0.89 along c, with a root mean square of 2.10. On their own k-mesh, these sums have 0.45 states per eV and atom at the Fermi level.", "The resistivity times λ is 24.3 × 10⁻¹⁶ Ω m² in the ab plane and 131 along c, with a harmonic mean of 33.4."]}, "run_times": {"this_property": ["r²SCAN single point with band energies, 2 runs (8 atoms, 256 k-points): 16 s (bands at 56 k-points) and 25 s (bands at 135 k-points) on 4 vCPUs (AMD EPYC).", "r²SCAN single point with band energies, 3 runs (8 atoms, 256 k-points): from 14 s (bands at 315 k-points) to 17 s (bands at 320 k-points) on 16 vCPUs (AMD EPYC), summing to 46 s.", "BoltzTraP2, band interpolation and Boltzmann transport, 3 runs (8 atoms, 5 bands): from 3 s (56 irreducible k-points) to 4 s (315 irreducible k-points) on 4 vCPUs (AMD EPYC), summing to 10 s.", "Together these used 16 vCPU-minutes."]}}